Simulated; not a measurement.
{"material": "amorphous SiO₂/largely crystalline HfO₂ with an oxide layer of 50% Dy and 50% La", "family": "dipole layers between amorphous silica and largely crystalline hafnia", "design": {"dopant": "La", "codopant": "Dy", "share": 50}, "added_cations_1e14_per_cm2": {"Dy": 3.63, "La": 3.63}, "method": "Learned potentials made this structure. NEP89 quenched the two films, and PET-MAD relaxed them, and then, with every mass set to 25 u, melted the middle of the stack at 5000 K, held it at 3200 K for 4.5 ps, cooled it to 1400 K in 9 ps and then to 100 K, and relaxed it. r²SCAN in our DFT code at 500 eV (PAW, Γ point, dipole correction) then relaxed it for up to 12 steps, towards 0.12 eV/Å. Atoms tagged 0 stayed where the potentials put them, and those tagged 2 moved as one body. The undoped stacks' and crystalline oxides' values were calculated beforehand in our DFT code, with the same PAW files. A threshold shift is the vacuum step of a blank, which is the same stack with a layer of HfO₂, less this stack's. The learned potential is poor for open 4f shells, so it melted Y in place of Dy, and only the DFT relaxation tells the two apart. There Dy is trivalent, with its 4f electrons held in the core, so their levels are left out of the gap.", "check_against_measurements": "This method missed its check: for six elements, differences between mean shifts were 0.32 V off, where 0.25 was allowed and predicting no change gives 0.44. That supports a large change's direction, and not its size. The other quantities are unchecked. Measured with Dy alone, in other stacks: about −0.25 V from a 1 nm cap, of which an unknown share reached the interface (Van Elshocht et al., Journal of Vacuum Science and Technology B 27, 209, 2009).", "limits": "There is no silicon channel, gate metal or fixed charge, and the layer was put at the interface by hand. The potentials have no explicit long-range electrostatics. PET-MAD's energies favour large dipoles more than r²SCAN's do, so it probably exaggerates differences between layers. The slab's free faces can set its gap. The melt's height is fixed by an assumed volume for each oxide, which the added thickness mostly repeats.", "note": "This is one small glass. Its step scatters from glass to glass by 0.6 to 1.2 V, depending on the layer, so only the mean of many is a prediction. A state's shares are as our DFT code divides it among the atoms, and another division would give other shares.", "caution": "Some of these results are doubtful; see the notes after them.", "zero_of_the_shifts": "The blank only adds HfO₂ to HfO₂, which should shift nothing, yet its vacuum step lies 0.26 ± 0.05 V from that of the stack with no layer, for an unknown cause. So the zero of these shifts is unsure by about that much, and those from the blank were mostly more negative than the measured ones.", "threshold_shift_of_all_cells_V": {"mean": -0.479, "standard_error": 0.073, "cells": 128, "mean_from_the_stack_with_no_layer": -0.215}, "r2SCAN": {"vacuum_step_hafnia_less_silica_eV": -1.132, "slab_gap_eV": 4.273, "highest_filled_state_shares": {"O": 0.94, "Si": 0.0, "Hf": 0.05, "Dy": 0.0, "La": 0.0}, "lowest_empty_state_shares": {"O": 0.53, "Si": 0.02, "Hf": 0.36, "Dy": 0.07, "La": 0.03}, "threshold_shift_V": 0.03, "largest_force_left_eV_per_angstrom": 0.085, "dopants": {"Dy": {"effective_coordination_number": 4.99, "oxygen_bond_angstrom": 2.236, "share_of_its_oxygens_on_Si": 0.65, "share_of_its_oxygens_on_Hf": 0.5}, "La": {"effective_coordination_number": 5.18, "oxygen_bond_angstrom": 2.367, "share_of_its_oxygens_on_Si": 0.59, "share_of_its_oxygens_on_Hf": 0.45}}, "Si_O_Si_bridges": 39, "oxygens_on_one_Si": 18, "O_O_bonds": 0}, "structure_from_the_learned_potentials": {"cell_angstrom": [10.5, 10.5, 29.0], "elements": "O Si O Si O O Si Si O Si O Si O O O O Si O O O O Si Si O O O Si O O O O O Si O O O O Si O O O O Si O O Si Si Si O O O Si O O Si O O O O O O Si Si O O O O O Si Si Si Si O O O O O Hf O Hf O Hf O O O O Hf O O O Hf O O O Hf Hf O O O O O Hf O O O Hf O O O O O Hf Hf Hf Hf Hf Hf O O Hf O O O O Hf Hf O Hf O O Hf O Hf O O O O Hf Hf Hf O O O O O O Dy Dy O Dy O O La O O La La Dy O O La O O O", "tags": "11000111100000111010100001100110101010001001010000001100100111111111110012121112111122121221121111122122122212211212212221221212222211112212121111111111111111111111", "positions_angstrom": [[1.221, 10.428, 12.855], [5.619, 2.846, 13.36], [5.775, 4.204, 5.32], [0.482, 7.724, 5.963], [7.397, 4.171, 7.33], [2.706, 3.689, 9.707], [2.664, 0.079, 12.027], [3.954, 7.138, 16.473], [5.46, 4.516, 13.267], [7.151, 4.893, 5.883], [1.87, 5.605, 8.198], [2.647, 4.184, 8.209], [4.549, 8.046, 6.221], [10.038, 4.964, 7.195], [6.813, 2.778, 9.379], [7.41, 4.432, 11.531], [5.731, 7.097, 9.694], [0.224, 9.252, 5.419], [7.231, 7.802, 9.665], [6.677, 8.81, 7.334], [6.98, 2.46, 14.197], [1.114, 0.074, 5.871], [10.056, 5.0, 5.563], [2.691, 8.866, 8.124], [0.391, 0.531, 7.24], [1.081, 5.294, 11.835], [0.593, 4.736, 13.344], [0.072, 7.45, 7.539], [1.223, 1.496, 5.09], [10.31, 5.893, 9.735], [10.1, 0.429, 14.861], [8.544, 4.627, 5.059], [2.962, 8.504, 9.705], [0.797, 4.043, 5.083], [2.654, 1.627, 11.622], [3.434, 2.932, 5.374], [2.563, 9.769, 10.605], [5.918, 7.465, 6.852], [4.088, 4.281, 7.473], [10.306, 6.548, 5.081], [2.61, 6.496, 15.876], [8.363, 1.619, 7.425], [0.286, 5.98, 8.219], [1.936, 4.136, 13.934], [2.669, 10.062, 5.925], [8.53, 0.488, 10.728], [9.507, 0.617, 8.047], [7.537, 9.067, 8.68], [5.611, 6.534, 8.144], [2.092, 7.518, 5.911], [8.942, 9.605, 8.152], [4.738, 3.371, 6.277], [8.267, 2.027, 11.31], [9.768, 0.952, 9.655], [7.131, 2.637, 7.814], [1.788, 3.089, 7.337], [10.423, 7.708, 11.61], [5.706, 2.26, 7.047], [6.842, 6.506, 5.915], [8.84, 10.312, 12.14], [5.765, 2.398, 11.799], [7.0, 2.988, 10.943], [6.41, 5.512, 12.298], [5.631, 6.115, 10.971], [7.114, 6.6, 13.223], [4.555, 8.198, 9.858], [4.81, 8.367, 15.788], [2.113, 7.226, 10.238], [0.979, 10.151, 14.439], [0.768, 6.596, 10.901], [1.808, 2.898, 5.699], [3.081, 8.616, 6.559], [2.021, 7.966, 20.01], [1.959, 9.081, 23.937], [7.403, 3.163, 18.213], [5.459, 9.079, 23.933], [7.352, 8.345, 18.036], [8.982, 4.293, 18.781], [0.836, 8.593, 14.683], [3.71, 2.681, 23.499], [3.62, 4.975, 18.375], [3.633, 1.485, 19.792], [9.032, 0.25, 20.23], [3.739, 0.757, 18.001], [3.712, 4.151, 22.108], [7.211, 4.15, 22.117], [5.611, 4.412, 18.299], [1.968, 6.638, 23.882], [1.894, 0.367, 20.308], [0.209, 4.154, 22.121], [7.208, 2.677, 23.504], [8.95, 5.576, 20.276], [5.49, 0.364, 20.255], [8.958, 6.637, 23.889], [3.622, 6.822, 19.8], [0.388, 1.728, 16.501], [8.821, 7.675, 15.549], [5.311, 2.808, 19.561], [0.159, 5.574, 18.14], [1.963, 3.83, 23.929], [7.213, 1.424, 21.918], [7.151, 1.741, 19.824], [3.717, 6.679, 21.923], [0.202, 1.428, 21.923], [9.045, 2.406, 15.916], [5.462, 5.268, 22.405], [0.207, 9.399, 22.123], [7.212, 6.677, 21.926], [7.468, 0.619, 18.148], [3.708, 9.399, 22.116], [8.957, 3.828, 23.937], [9.005, 9.491, 18.572], [1.748, 4.242, 18.476], [3.71, 7.93, 23.51], [0.298, 7.067, 19.782], [0.209, 7.932, 23.517], [8.959, 5.269, 22.413], [10.473, 0.485, 18.006], [5.46, 1.385, 23.869], [7.209, 7.929, 23.513], [3.708, 1.424, 21.917], [8.929, 2.823, 20.191], [7.211, 9.396, 22.119], [5.461, 6.635, 23.883], [7.047, 1.983, 16.419], [0.208, 2.681, 23.507], [5.497, 3.241, 16.603], [5.46, 0.013, 22.4], [0.211, 6.68, 21.931], [8.957, 9.08, 23.941], [1.958, 0.016, 22.406], [5.457, 3.827, 23.93], [7.156, 7.011, 19.819], [5.399, 7.981, 19.918], [2.029, 2.788, 19.764], [8.943, 8.114, 20.074], [1.957, 1.389, 23.874], [8.958, 0.017, 22.407], [0.229, 1.54, 19.838], [1.962, 5.27, 22.407], [6.101, 0.349, 15.93], [8.955, 1.386, 23.88], [1.874, 3.17, 16.688], [5.601, 5.484, 20.156], [10.482, 2.991, 18.262], [3.688, 7.715, 17.955], [8.968, 1.803, 13.587], [0.376, 7.048, 16.106], [1.837, 5.481, 20.213], [4.161, 0.136, 14.986], [10.461, 8.211, 18.03], [10.218, 3.397, 12.915], [9.076, 8.031, 13.27], [1.965, 0.49, 15.458], [3.812, 10.043, 13.001], [1.08, 2.81, 10.843], [3.566, 4.182, 15.361], [6.954, 7.154, 16.206], [5.104, 5.924, 16.503], [10.338, 5.86, 14.197], [5.288, 9.641, 18.153], [7.342, 10.33, 9.811], [4.39, 2.223, 14.15], [7.353, 5.7, 18.108]]}, "structure_after_r2SCAN": {"cell_angstrom": [10.5, 10.5, 29.0], "elements": "O Si O Si O O Si Si O Si O Si O O O O Si O O O O Si Si O O O Si O O O O O Si O O O O Si O O O O Si O O Si Si Si O O O Si O O Si O O O O O O Si Si O O O O O Si Si Si Si O O O O O Hf O Hf O Hf O O O O Hf O O O Hf O O O Hf Hf O O O O O Hf O O O Hf O O O O O Hf Hf Hf Hf Hf Hf O O Hf O O O O Hf Hf O Hf O O Hf O Hf O O O O Hf Hf Hf O O O O O O Dy Dy O Dy O O La O O La La Dy O O La O O O", "tags": "11000111100000111010100001100110101010001001010000001100100111111111110012121112111122121221121111122122122212211212212221221212222211112212121111111111111111111111", "positions_angstrom": [[1.307, 10.786, 12.749], [5.499, 2.86, 13.294], [5.775, 4.204, 5.32], [0.482, 7.724, 5.963], [7.397, 4.171, 7.33], [2.743, 3.728, 9.719], [2.811, 0.004, 12.006], [3.917, 7.196, 16.33], [5.298, 4.527, 13.197], [7.151, 4.893, 5.883], [1.87, 5.605, 8.198], [2.647, 4.184, 8.209], [4.549, 8.046, 6.221], [10.038, 4.964, 7.195], [6.784, 2.817, 9.364], [7.345, 4.446, 11.57], [5.724, 7.106, 9.685], [0.224, 9.252, 5.419], [7.228, 7.804, 9.668], [6.677, 8.81, 7.334], [6.851, 2.555, 14.162], [1.114, 0.074, 5.871], [10.056, 5.0, 5.563], [2.691, 8.866, 8.124], [0.391, 0.531, 7.24], [0.967, 5.454, 11.888], [0.518, 4.761, 13.326], [0.072, 7.45, 7.539], [1.223, 1.496, 5.09], [10.264, 5.948, 9.718], [10.06, 0.596, 14.705], [8.544, 4.627, 5.059], [2.947, 8.466, 9.692], [0.797, 4.043, 5.083], [3.21, 1.466, 11.522], [3.434, 2.932, 5.374], [2.521, 9.672, 10.646], [5.918, 7.465, 6.852], [4.088, 4.281, 7.473], [10.306, 6.548, 5.081], [2.593, 6.609, 15.63], [8.363, 1.619, 7.425], [0.286, 5.98, 8.219], [1.902, 3.946, 13.583], [2.669, 10.062, 5.925], [8.517, 0.516, 10.696], [9.507, 0.617, 8.047], [7.537, 9.067, 8.68], [5.611, 6.534, 8.144], [2.092, 7.518, 5.911], [8.942, 9.605, 8.152], [4.738, 3.371, 6.277], [8.218, 2.048, 11.269], [9.752, 0.94, 9.653], [7.131, 2.637, 7.814], [1.788, 3.089, 7.337], [10.361, 7.856, 11.504], [5.706, 2.26, 7.047], [6.842, 6.506, 5.915], [8.797, 10.363, 12.133], [5.728, 2.404, 11.756], [6.963, 3.015, 10.923], [6.328, 5.522, 12.316], [5.606, 6.152, 10.983], [7.014, 6.568, 13.312], [4.547, 8.2, 9.841], [4.845, 8.406, 15.713], [2.095, 7.191, 10.216], [0.933, 10.319, 14.278], [0.697, 6.684, 10.871], [1.808, 2.898, 5.699], [3.081, 8.616, 6.559], [1.916, 8.008, 19.879], [1.84, 9.14, 23.787], [7.259, 3.234, 18.092], [5.34, 9.138, 23.783], [7.28, 8.373, 17.882], [8.866, 4.35, 18.627], [0.723, 8.75, 14.424], [3.591, 2.74, 23.349], [3.492, 5.056, 18.22], [3.527, 1.507, 19.623], [8.931, 0.308, 20.095], [3.671, 0.782, 17.82], [3.593, 4.21, 21.958], [7.092, 4.209, 21.967], [5.485, 4.477, 18.155], [1.849, 6.697, 23.731], [1.771, 0.421, 20.151], [0.09, 4.213, 21.97], [7.09, 2.736, 23.353], [8.825, 5.632, 20.124], [5.372, 0.414, 20.107], [8.84, 6.696, 23.738], [3.506, 6.872, 19.644], [0.28, 1.815, 16.377], [8.805, 7.796, 15.43], [5.166, 2.857, 19.408], [0.052, 5.667, 18.002], [1.844, 3.888, 23.779], [7.094, 1.484, 21.767], [7.019, 1.81, 19.69], [3.598, 6.738, 21.773], [0.083, 1.487, 21.772], [8.91, 2.467, 15.841], [5.343, 5.327, 22.255], [0.088, 9.458, 21.973], [7.093, 6.736, 21.776], [7.354, 0.677, 18.038], [3.589, 9.458, 21.966], [8.838, 3.887, 23.787], [8.898, 9.557, 18.443], [1.629, 4.322, 18.34], [3.592, 7.989, 23.36], [0.183, 7.13, 19.646], [0.09, 7.992, 23.366], [8.84, 5.328, 22.263], [10.346, 0.562, 17.861], [5.342, 1.444, 23.719], [7.09, 7.988, 23.363], [3.589, 1.483, 21.767], [8.807, 2.889, 20.034], [7.092, 9.456, 21.968], [5.342, 6.694, 23.732], [6.922, 2.051, 16.318], [0.089, 2.74, 23.357], [5.324, 3.275, 16.483], [5.341, 0.072, 22.25], [0.092, 6.739, 21.781], [8.838, 9.139, 23.791], [1.839, 0.075, 22.256], [5.338, 3.886, 23.78], [7.065, 7.053, 19.664], [5.296, 8.009, 19.764], [1.947, 2.828, 19.571], [8.826, 8.177, 19.944], [1.838, 1.448, 23.724], [8.839, 0.076, 22.256], [0.126, 1.597, 19.693], [1.843, 5.329, 22.257], [6.062, 0.391, 15.805], [8.836, 1.445, 23.73], [1.733, 3.305, 16.502], [5.504, 5.524, 20.002], [10.389, 3.065, 18.136], [3.55, 7.772, 17.794], [8.828, 1.908, 13.511], [0.376, 7.242, 15.994], [1.714, 5.529, 20.072], [4.07, 0.18, 15.016], [10.388, 8.316, 17.928], [10.035, 3.521, 12.918], [8.977, 8.116, 13.16], [1.873, 0.555, 15.41], [3.736, 9.826, 13.113], [1.578, 2.82, 11.303], [3.446, 4.25, 15.231], [6.92, 7.154, 16.04], [5.022, 5.953, 16.384], [10.419, 5.819, 14.346], [5.238, 9.657, 18.028], [7.32, 10.335, 9.798], [4.267, 2.224, 14.074], [7.257, 5.747, 17.933]]}, "notes_on_the_results": {"known_limit": "Where our DFT code holds a lanthanide's 4f shell in the core, it uses pslibrary's PAW files with an added f projector. That projector was set by agreement with VASP, so a repeat in VASP isn't wholly independent. "}, "run_times": ["melt and quench of 2 cells with the learned potential PET-MAD, 64 runs (164 atoms): 2,774 to 5,912 s each on 4 vCPUs (AMD EPYC, Intel Xeon).", "r²SCAN relaxation in our DFT code, 128 runs (164 atoms): 111 to 2,070 s each on 16 vCPUs (AMD EPYC, Intel Xeon).", "HSE06 single point in our DFT code, 4 runs (164 atoms): 469 to 1,177 s each on 16 vCPUs (AMD EPYC, Intel Xeon)."]}